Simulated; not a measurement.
{"formula": "Ca2CuO2F2", "space_group": "I4/mmm", "property": "dielectric response", "method": {"name": "PBEsol+U (U = 7 eV on Cu) perturbation theory, at 0 K, in its magnetic order and averaged over that order's domains", "program": "dft", "known_error": "In our tests of PBEsol on magnetic insulators, nearly all with a U, the electronic permittivity was typically 17% above the measured one (17 crystals, whose mean errors ran from 5 to 40%), and the static one typically 15% off, mostly too high, and at worst by about 43% (19, many measured at room temperature)."}, "notes": ["The indices and the reflectance, at normal incidence, hold well below the gap and above the vibrations, and the polarisability is by Clausius and Mossotti's relation. A single permittivity is a mean over directions, and the single index and the reflectance follow from the mean electronic permittivity. The principal indices are listed lowest first, and the birefringence is their spread.", "Tensors have x along a and y in the plane of a and b, and a Born tensor is that of the atom at its site's listed position, with a row for each direction of the field.", "The listed frequencies are harmonic, at Γ and transverse, with each degenerate set given once. Stability away from Γ wasn't calculated.", "The remaining notes are on the crystal's structure and ground state.", "r²SCAN can choose the wrong magnetic order, or give one to a crystal that really has none."], "caution": "Some of these results are doubtful; see the notes after them.", "structure": {"cell": {"a": 3.839, "c": 11.778}, "sites": [["Ca", "4e", 0, 0, 0.365], ["Cu", "2a", 0, 0, 0], ["O", "4c", 0, 0.5, 0], ["F", "4d", 0, 0.5, 0.25]], "relaxed_in": "r²SCAN", "starting_structure": "a calculated one, made by putting other elements into a structure from the Materials Project or the Crystallography Open Database and relaxing it with the learned potential PET-OMat"}, "values": {"static_permittivity": 12.8, "electronic_permittivity": 5.32, "ionic_permittivity": 7.5, "refractive_index": 2.31, "principal_refractive_indices": [1.719, 2.549, 2.549], "birefringence": 0.83, "reflectance_below_the_gap": 0.156, "electronic_polarisability_Å3_per_formula_unit": 12.2, "static_permittivity_tensor": [[13.7, 0, 0], [0, 13.7, 0], [0, 0, 11.0]], "electronic_permittivity_tensor": [[6.5, 0, 0], [0, 6.5, 0], [0, 0, 2.96]], "born_charges_e": [{"site": "Ca", "mean": 2.41, "tensor": [[2.34, 0, 0], [0, 2.34, 0], [0, 0, 2.56]]}, {"site": "Cu", "mean": 1.87, "tensor": [[2.64, 0, 0], [0, 2.64, 0], [0, 0, 0.31]]}, {"site": "O", "mean": -2.05, "tensor": [[-1.67, 0, 0], [0, -3.26, 0], [0, 0, -1.22]]}, {"site": "F", "mean": -1.3, "tensor": [[-1.2, 0, 0], [0, -1.2, 0], [0, 0, -1.5]]}], "infrared_active_frequencies_cm-1": [143, 144, 233, 240, 305, 383, 602], "permittivity_that_each_adds": [0.12, 0.1, 2.58, 3.18, 0.81, 0.0, 0.72], "other_optical_frequencies_cm-1": [174, 229, 237, 324, 332], "highest_polar_longitudinal_frequency_cm-1": 659}, "ground_state": {"method": "r²SCAN", "program": "dft", "energy_above_hull_meV_per_atom": 13, "magnetic_order": "antiferromagnetic"}, "notes_on_the_results": {"notes": ["In r²SCAN the gap is under 0.3 eV, so the crystal was relaxed again in PBEsol+U, with a U of 7 eV on Cu. These results are for that crystal, and the structure that is given is the one from which it began. The new cell is 0.6% smaller, and its gap on the k-mesh is 0.60 eV.", "The k-mesh may be coarse for the vibrations. It wasn't refined further, since a small error in their forces would change the static permittivity by under 4%.", "Of the 7.50 that the ions add to the mean permittivity, 3.18 comes from the vibration at 240 cm⁻¹ (kinetic energy 50% Ca and 44% F), 2.58 from that at 233 cm⁻¹ (36% Ca, 35% F and 26% O) and 0.81 from that at 305 cm⁻¹ (83% O and 17% Cu). The lowest vibration that adds 0.1 or more is at 143 cm⁻¹ (38% F, 36% Cu, 14% O and 12% Ca), and adds 0.12. The polar vibrations' mean frequency, weighted by what each adds and taken over inverse squares, is 246 cm⁻¹.", "The lowest optical vibration's kinetic energy is 38% F, 36% Cu, 14% O and 12% Ca, and the highest one's 85% O and 15% Cu.", "With so narrow a gap the electronic permittivity can be far off.", "The structure's symmetry forbids piezoelectricity.", "A separate calculation in HSE06, on the structure that is given, gave a mean electronic permittivity of 3.47. HSE06 was usually the nearer to measurement in our tests on magnets, so this record's electronic permittivity and indices may be too high by more than its known error says. But with so narrow a gap HSE06's can be far off too.", "The remaining notes are on the crystal's structure and ground state.", "Without a U, the gap in r²SCAN of a compound with moments on an open d shell can be several times too narrow."]}, "run_times": {"this_property": ["PBEsol+U single point, 6 runs (14 atoms, spin-polarised): from 7 s (36 k-points, light settings) to 25 s (288 k-points) on 4 vCPUs (Intel Xeon), summing to 86 s.", "PBEsol+U search for the lowest filling of the orbitals, 2 runs (14 atoms, 3×3×3 k-mesh, spin-polarised, light settings): 6 to 9 s each on 4 vCPUs (Intel Xeon).", "PBEsol+U relaxation (14 atoms, 120 k-points, spin-polarised, 5 steps): 13 s on 16 vCPUs (Intel Xeon).", "PBEsol+U single point with band energies, 2 runs (14 atoms, 300 k-points, spin-polarised): 10 s (bands at 25 k-points) and 32 s (bands at 135 k-points) on 16 vCPUs (Intel Xeon).", "PBEsol+U DFPT Γ-point phonons, permittivity and Born charges with their ground state (14 atoms, 96 k-points, further k-points of its own for the field's response, spin-polarised): 81 s on 16 vCPUs (Intel Xeon).", "Together these used 43 vCPU-minutes."]}}